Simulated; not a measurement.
{"formula": "La2Pd4Zn3", "space_group": "Cmce", "property": "relaxed structure and formation energy", "method": {"name": "r²SCAN", "program": "dft", "known_error": "On alloys and other crystals with few anions or none in our tests, it missed measured formation enthalpies by 0.05 eV per atom and volumes by 1.5% on average. Its competing phases and elements may have used any of our builds. Put on one zero, their energies agreed within 0.13 meV per atom in nine of ten, but about one magnetic run in fifty ended in another state."}, "notes": ["A learned potential took the relaxation's first steps, and DFT finished it. No distortion of lower symmetry was looked for, except any that an order of spins or orbitals brings, so the crystal may be unstable against one.", "The hull is built from a list of measured and predicted phases of these elements, in the same method. Most of those were relaxed by a learned potential and then loosely by DFT, which in a few left the potential's cell as it was.", "In our tests the cohesive energies of 22 transition metals missed by 0.4 eV per atom on average, and a compound carries its elements' errors in proportion.", "The states at the Fermi level are averaged over about 0.1 eV.", "A label such as Pd1 counts that element's sites, in the structure's order.", "The formation energy is relative to double hcp La, fcc Pd (ferromagnetic in r²SCAN, unlike the real metal; the moments lower that metal by about 10 meV per Pd atom) and hcp Zn.", "Our list of phases has no other structure of this formula, so none was compared."], "structure": {"cell": {"a": 5.629, "b": 15.951, "c": 7.577}, "sites": [["La", "8f", 0, 0.1145, 0.4242], ["Pd", "8e", 0.25, 0.4356, 0.25], ["Pd", "8f", 0, 0.177, 0.0199], ["Zn", "4a", 0, 0, 0], ["Zn", "8e", 0.25, 0.2719, 0.25]], "relaxed_in": "r²SCAN", "before_relaxation": {"source": "a calculated one from the Alexandria database", "space_group": "Cmce", "cell": {"a": 5.696, "b": 16.002, "c": 7.629}, "sites": [["La", "8f", 0, 0.1142, 0.4231], ["Pd", "8e", 0.25, 0.4366, 0.25], ["Pd", "8f", 0, 0.1761, 0.0212], ["Zn", "4a", 0, 0, 0], ["Zn", "8e", 0.25, 0.272, 0.25]]}}, "values": {"formation_energy_eV_per_atom": -0.729, "energy_above_hull_meV_per_atom": 6, "cohesive_energy_eV_per_atom": 3.92, "band_gap_eV": 0.0, "states_at_fermi_level_per_eV_per_atom": 0.38, "unenhanced_sommerfeld_coefficient_mJ_per_K2_per_mol_of_atoms": 0.89, "density_g_per_cm3": 8.78, "volume_Å3_per_atom": 18.9, "magnetic_order": "none", "dimensions_of_bonding": 3, "is_polar": false, "nearest_neighbours_Å": {"Pd–Zn": 2.57, "La–Pd": 2.95}, "neighbours": {"La": "8 Pd at 2.95 to 3.45 Å, 7 Zn at 3.17 to 3.70 Å and 3 La (1 at 3.83 and 2 at 3.86 Å)", "Pd1": "3 Zn (2 at 2.57 and 1 at 2.61 Å), 4 Pd (2 at 2.81 and 2 at 3.06 Å) and 4 La (2 at 2.95 and 2 at 3.45 Å)", "Pd2": "5 Zn (2 at 2.61, 2 at 2.70 and 1 at 2.83 Å), 4 La (2 at 3.02, 1 at 3.22 and 1 at 3.40 Å) and 2 Pd at 3.06 Å", "Zn1": "6 Pd (4 at 2.57 and 2 at 2.83 Å) and 6 La (4 at 3.40 and 2 at 3.70 Å) [icosahedron]", "Zn2": "5 Pd (3 at 2.61 and 2 at 2.70 Å), 2 Zn at 2.81 Å and 4 La (2 at 3.17 and 2 at 3.37 Å)"}, "lowest_mixture_of_other_formulas": [{"formula": "La6Pd13Zn4", "space_group": "Im-3m", "share_of_atoms": 0.465, "formation_energy_eV_per_atom": -0.825, "structure_is_from": "the Materials Project"}, {"formula": "LaPd2Zn3", "space_group": "P6/mmm", "share_of_atoms": 0.424, "formation_energy_eV_per_atom": -0.64, "structure_is_by_analogy": true}, {"formula": "La3Pd4Zn4", "space_group": "Immm", "share_of_atoms": 0.111, "formation_energy_eV_per_atom": -0.721, "structure_is_from": "the Materials Project"}], "energy_above_that_mixture_meV_per_atom": 6}, "notes_on_the_results": {"notes": ["The relaxed crystal is itself among the listed phases, one from Alexandria.", "No lower state came from starting with parallel or opposed spins."]}, "run_times": {"relaxation_and_ground_state": ["The learned potential PET-MAD, first guess at the structure, which DFT may not use (18 atoms): 10 s on 4 vCPUs (AMD EPYC).", "r²SCAN single point, 5 runs (18 atoms): from 23 s (120 k-points, light settings) to 65 s (320 k-points) on 4 vCPUs, summing to 3.0 min.", "r²SCAN single point, 6 runs (spin-polarised, light settings): from 15 s (18 atoms, 120 k-points) to 52 s (36 atoms, 60 k-points) on 16 vCPUs (AMD EPYC), summing to 3.3 min.", "r²SCAN relaxation (18 atoms, 120 k-points, 5 steps): 1.9 min on 4 vCPUs (Intel Xeon Platinum 8259CL).", "r²SCAN single point with band energies (18 atoms, 144 k-points, bands at 134 k-points): 3 s on one H100 GPU.", "Together these used 73 vCPU-minutes and 3 s of an H100."]}}